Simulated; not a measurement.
{"formula": "Pt5GaP", "space_group": "P4/mmm", "property": "Seebeck coefficient against doping and temperature", "of": {"carriers": "electrons"}, "method": {"name": "Boltzmann equation at a constant relaxation time, on HSE06's bands with spin–orbit coupling, as our own script fitted them to its levels and r²SCAN's", "program": "The DFT code and BoltzTraP2 26.3.1", "known_error": "In our tests on five undoped semimetals at 300 K, it had the wrong sign in two, and missed the measured coefficients by 8 to 79 μV/K, while it gave another, Fe₂VAl, a false gap of about 1 eV. In later tests with the DFT code on ScAs and WSi₂, whose bands overlap by over 1 eV, it had the right signs, and missed their small coefficients by up to 7 μV/K. Our only test on a doped crystal whose bands overlap by over 0.1 eV in r²SCAN was Cu₃SbSe₄, which is really a semiconductor, and there it missed measured coefficients by up to 370 μV/K."}, "notes": ["Each mass is that of one parabolic band with as many electrons and the same conductivity or Seebeck coefficient. Those are of the electrons alone, and count the undoped crystal's own among them.", "The values without an axis are for grains of all orientations side by side.", "While one sign of carrier conducts, the coefficient depends on how the relaxation time changes with energy, and not on its length. The second set of values has scattering in proportion to the density of states, which in doped crystals missed measurements by more, nearly always falling short, and sometimes had the wrong sign. Among undoped semimetals it had the measured sign in CoSi, NbP, NbAs, TaAs and ScAs, but on r²SCAN's bands not in Fe₂VAl.", "Doping only moves the Fermi level in the static crystal's bands, which is crude at 10²¹ per cm³. Phonon drag and polarons are left out, and whether the crystal can be so doped or so heated isn't calculated."], "caution": "Some of these results are doubtful; see the notes after them.", "values": {"net_doping_per_cm3": [1e+18, 1e+19, 1e+20, 1e+21], "seebeck_coefficient_microvolt_per_K": {"300 K": [1, 1, 1, -4], "600 K": [2, 2, 1, -8], "900 K": [2, 2, 1, -12]}, "seebeck_coefficient_with_scattering_by_density_of_states_microvolt_per_K": {"300 K": [-7, -7, -6, 16], "600 K": [0, 0, 1, 21], "900 K": [5, 5, 6, 22]}, "seebeck_coefficient_by_axis_microvolt_per_K": {"a": {"300 K": [4, 4, 3, -5], "600 K": [7, 7, 6, -8], "900 K": [9, 9, 7, -10]}, "c": {"300 K": [-2, -2, -2, -3], "600 K": [-4, -4, -5, -7], "900 K": [-8, -8, -8, -13]}}, "conductivity_over_relaxation_time_1e18_per_ohm_m_s": {"300 K": [170, 170, 170, 180], "600 K": [170, 170, 170, 180], "900 K": [180, 180, 180, 180]}, "conductivity_over_relaxation_time_by_axis_1e18_per_ohm_m_s": {"a": {"300 K": [140, 140, 140, 150], "600 K": [150, 150, 150, 150], "900 K": [150, 150, 150, 150]}, "c": {"300 K": [230, 230, 230, 240], "600 K": [230, 230, 230, 240], "900 K": [230, 230, 230, 240]}}, "undoped_seebeck_coefficient_microvolt_per_K": {"300 K": 1, "600 K": 2, "900 K": 2}, "undoped_seebeck_coefficient_with_scattering_by_density_of_states_microvolt_per_K": {"300 K": -7, "600 K": 0, "900 K": 5}, "undoped_seebeck_coefficient_by_axis_microvolt_per_K": {"a": {"300 K": 4, "600 K": 7, "900 K": 9}, "c": {"300 K": -2, "600 K": -4, "900 K": -8}}, "undoped_conductivity_over_relaxation_time_1e18_per_ohm_m_s": {"300 K": 170, "600 K": 170, "900 K": 180}, "undoped_conductivity_over_relaxation_time_by_axis_1e18_per_ohm_m_s": {"a": {"300 K": 140, "600 K": 150, "900 K": 150}, "c": {"300 K": 230, "600 K": 230, "900 K": 230}}, "undoped_carriers_of_each_sign_per_cm3": {"300 K": 1.2e+21, "600 K": 1.2e+21, "900 K": 1.3e+21}, "fermi_level_above_the_conduction_band_bottom_eV": {"300 K": [0.6, 0.61, 0.62, 0.76], "600 K": [0.61, 0.61, 0.62, 0.75], "900 K": [0.6, 0.61, 0.62, 0.74]}, "conductivity_mass_in_electron_masses": {"300 K": [0.48, 0.48, 0.49, 0.55], "600 K": [0.49, 0.49, 0.5, 0.55], "900 K": [0.5, 0.5, 0.51, 0.56]}, "seebeck_mass_in_electron_masses": {"300 K": [0.57, 0.57, 0.59, 0.87], "600 K": [0.61, 0.61, 0.63, 0.9], "900 K": [0.68, 0.68, 0.7, 0.97]}, "highest_power_factor_over_relaxation_time_1e10_W_per_m_K2_s": {"300 K": 0.26, "600 K": 1.0, "900 K": 2.4}, "doping_at_that_power_factor_per_cm3": {"300 K": 1e+21, "600 K": 1e+21, "900 K": 1e+21}, "seebeck_coefficient_at_that_power_factor_microvolt_per_K": {"300 K": -4, "600 K": -8, "900 K": -12}, "overlap_of_these_bands_eV": 1.4}, "structure": {"cell": {"a": 3.913, "c": 6.888}, "sites": [["Pt", "1a", 0, 0, 0], ["Pt", "4i", 0, 0.5, 0.2903], ["Ga", "1c", 0.5, 0.5, 0], ["P", "1b", 0, 0, 0.5]], "relaxed_in": "r²SCAN", "starting_structure": "a calculated one from the Materials Project"}, "ground_state": {"method": "r²SCAN", "program": "dft", "energy_above_hull_meV_per_atom": 0, "magnetic_order": "none"}, "notes_on_the_results": {"notes": ["The bands are r²SCAN's, corrected by a fit to HSE06's own levels at 54 k-points. Near the edges the fit misses a point that is left out of it by about 13 meV, on average.", "The bands have an overlap of 1.40 eV, against an overlap of 1.11 eV in r²SCAN with spin–orbit coupling. A narrow gap or an overlap can change much with the method, and these results with it.", "Within 0.3 eV of their bottom, the conduction bands have minima at a point near k = (0.5, 0.4, 0) (4 valleys). Here k is in the reciprocal axes of the conventional cell. Valleys with a barrier of under 15 meV between them count as one.", "BoltzTraP2 interpolated the bands from 799 k-points that symmetry leaves distinct, and misses further points in and around the overlap by about 4 meV.", "If the real crystal has a gap, even HSE06 may leave it too narrow or closed, since the structure was relaxed without one, which can move the bonds that set it.", "The undoped crystal's own electrons and holes change the coefficient by 10 μV/K or more up to 10²¹ per cm³ at 300 K, up to 10²¹ at 600 K and up to 10²¹ at 900 K, and the second set's often at heavier doping and lower temperature too. Those values, of which some even have their sign reversed, hang on the overlap, and on giving electrons and holes the same relaxation time.", "The undoped values hang on the overlap, and the coefficient above all on the assumption that electrons and holes have the same relaxation time. At 300 K the two sets disagree even in its sign, so the bands alone don't settle it.", "The highest power factor is sought among the dopings of 10¹⁷ to 10²¹ per cm³ that give the coefficient the carriers' own sign, and leave the Fermi level within 0.5 eV of the overlap. At 300, 600 and 900 K it is still rising at one of those limits. At 300, 600 and 900 K its coefficient is under 100 μV/K in size, so the carriers' own conduction of heat would leave a poor thermoelectric."]}, "run_times": {"this_property": ["r²SCAN+SOC single point with band energies, 11 runs (7 atoms, 486 k-points): from 8 s (bands at 12 k-points) to 26 s (bands at 129 k-points) on 16 vCPUs (AMD EPYC), summing to 3.2 min.", "Gaussian-process model of a hybrid's correction to the bands, 4 runs: 1 to 2 s each on 4 vCPUs (Intel Xeon), summing to 6 s.", "HSE06+SOC single point with band energies, 3 runs (7 atoms, 75 k-points, light settings): from 4.3 min (bands at 12 k-points) to 6.6 min (bands at 18 k-points) on 16 vCPUs (AMD EPYC), summing to 16 min.", "BoltzTraP2, band interpolation and Boltzmann transport (7 atoms, 11 bands, 799 irreducible k-points): 27 s on 4 vCPUs (Intel Xeon).", "BoltzTraP2, band interpolation and search for valleys (7 atoms, 11 bands, 799 irreducible k-points): 22 s on 4 vCPUs (Intel Xeon).", "Together these used 5.1 vCPU-hours."]}}